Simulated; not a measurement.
{"formula": "Mg4PtBi", "space_group": "C2/c", "property": "Bader charges", "method": {"name": "r²SCAN, with Bader's analysis of the density", "program": "our DFT code", "known_error": "In our tests on over 100 crystals, our DFT code's and VASP's mean charges of an element differed by 0.01 e in the median, and by about 0.3 e at most, in perchlorates, where our DFT code's match a calculation with all the electrons."}, "notes": ["A Bader charge is not an oxidation state: in a salt it's usually smaller, and in an alloy it also counts how the atoms share the space.", "Our own script averages the atoms' charges, and gives any maximum of the density on a bond between two like atoms of a non-metal or metalloid to those atoms.", "Electrons between the atoms, as in an electride, count as an atom's unless the density has a maximum there.", "The values leave out spin–orbit coupling."], "structure": {"cell": {"a": 8.069, "b": 12.751, "c": 5.604, "beta": 106.13}, "sites": [["Mg", "8f", 0.1069, 0.1648, 0.0442], ["Mg", "8f", 0.2247, 0.4292, 0.386], ["Pt", "4e", 0, 0.0015, 0.25], ["Bi", "4e", 0, 0.6374, 0.25]], "relaxed_in": "r²SCAN", "starting_structure": "a calculated one from the Alexandria database"}, "values": {"mean_charges_e": {"Mg": 1.44, "Pt": -3.29, "Bi": -2.47}, "mean_basin_volumes_Å3": {"Mg": 9.2, "Pt": 43.4, "Bi": 58.4}}, "ground_state": {"method": "r²SCAN", "program": "our DFT code", "energy_above_hull_meV_per_atom": 78, "magnetic_order": "none"}, "run_times": {"this_property": ["Our DFT code, r²SCAN single point with Bader charges (12 atoms, 360 k-points): 17 s on 16 vCPUs (AMD EPYC)."]}}